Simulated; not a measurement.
{"formula": "MgFeTeO6", "space_group": "P312", "property": "relaxed structure and formation energy", "method": {"name": "r²SCAN+U (U = 2.5 eV on Fe)", "program": "dft", "known_error": "On oxides and halides with a U in our tests, it missed measured formation enthalpies by 0.03 eV per atom and volumes by 1% on average. Its competing phases and elements may have used any of our builds. Put on one zero, their energies agreed within 0.13 meV per atom in nine of ten, but about one magnetic run in fifty ended in another state."}, "notes": ["A learned potential took the relaxation's first steps, and DFT finished it. No distortion of lower symmetry was looked for, except any that an order of spins or orbitals brings, so the crystal may be unstable against one.", "The values with spin–orbit coupling rest on a further run, with no atom moved and the spins started along c. All the others leave it out.", "The hull is built from a list of measured and predicted phases of these elements, in the same method. Most of those were relaxed by a learned potential and then loosely by DFT, which in a few left the potential's cell as it was.", "The energies of the metals with a U, and of O₂, F₂ and Cl₂, each have a shift that is fitted to measured formation enthalpies.", "The formation energy is relative to hcp Mg, Fe's fitted energy, trigonal Te and O₂'s fitted energy.", "Our list of phases has no other structure of this formula, so none was compared.", "Its gap is called direct or indirect in the zone of the magnetic cell, which is twice as large as the crystal's primitive cell and folds its bands.", "In our tests on oxides, the gap in r²SCAN with a U missed measured ones by 0.5 eV on average, and was about as often too wide as too narrow.", "r²SCAN+U can choose the wrong magnetic order, or give one to a crystal that really has none."], "caution": "Some of these results are doubtful; see the notes after them.", "structure": {"cell": {"a": 5.022, "c": 4.543}, "sites": [["Mg", "1a", 0, 0, 0], ["Fe", "1d", "1/3", "2/3", 0.5], ["Te", "1f", "2/3", "1/3", 0.5], ["O", "6l", -0.0023, 0.3539, 0.7313]], "relaxed_in": "r²SCAN+U (U = 2.5 eV on Fe)", "before_relaxation": {"source": "a guess, made by putting other elements into a structure that a learned potential had relaxed, and scaling its cell", "space_group": "P312", "cell": {"a": 5.047, "c": 4.619}, "sites": [["Mg", "1a", 0, 0, 0], ["Fe", "1d", "1/3", "2/3", 0.5], ["Te", "1f", "2/3", "1/3", 0.5], ["O", "6l", 0.0034, 0.3578, 0.73]]}}, "values": {"formation_energy_eV_per_atom": -1.638, "energy_above_hull_meV_per_atom": 101, "band_gap_eV": 0.68, "gap_is_direct": false, "least_direct_gap_eV": 0.78, "density_g_per_cm3": 5.08, "volume_Å3_per_atom": 11.03, "magnetic_order": "antiferromagnetic", "kind_of_order_is_decided_in_this_method": true, "net_moment_μB_per_formula_unit": 0.0, "formation_energy_with_spin_orbit_eV_per_atom": -1.63, "band_gap_with_spin_orbit_eV": 0.67, "dimensions_of_bonding": 3, "is_polar": false, "nearest_neighbours_Å": {"Te–O": 1.93, "Fe–O": 1.94, "Mg–O": 2.16}, "neighbours": {"Mg": "6 O at 2.16 Å [MgO₆ octahedron]", "Fe": "6 O at 1.94 Å [FeO₆ octahedron, angles 82 to 93°]", "Te": "6 O at 1.93 Å [TeO₆ octahedron, angles 83 to 93°]", "O": "1 Te at 1.93 Å, 1 Fe at 1.94 Å and 1 Mg at 2.16 Å"}, "shortest_distances_of_other_pairs_Å": {"Mg–Fe": 3.68}, "lowest_mixture_of_other_formulas": [{"formula": "Fe2TeO6", "space_group": "P4_2/mnm", "share_of_atoms": 0.5, "formation_energy_eV_per_atom": -1.507, "structure_is_from": "the Materials Project"}, {"formula": "Mg3TeO6", "space_group": "R-3", "share_of_atoms": 0.278, "formation_energy_eV_per_atom": -2.425, "structure_is_from": "the Materials Project"}, {"formula": "MgTeO4", "space_group": "P2/c", "share_of_atoms": 0.167, "formation_energy_eV_per_atom": -1.873, "structure_is_from": "the Materials Project"}, {"formula": "O2", "share_of_atoms": 0.056}], "energy_above_that_mixture_meV_per_atom": 101}, "notes_on_the_results": {"notes": ["Through its 6 O, Mg shares corners with 6 Fe and 6 Te. Through its 6 O, Fe shares edges with 3 Te, and corners with 6 Mg. Through its 6 O, Te shares edges with 3 Fe, and corners with 6 Mg.", "In its magnetic order, a distortion strains the crystal by up to 2.6% and shifts atoms by up to 0.07 Å, which is averaged out in the structure that is given. Before that averaging, Fe has 6 O (2 at 1.88, 2 at 1.89 and 2 at 2.05 Å).", "Occupations of the d shells' natural orbitals, out of 1 for each spin, with U = 2.5 eV on Fe: Fe, majority 1.00 × 2, 0.99 × 2, 0.71 and minority 0.37, 0.31, 0.16, 0.13, 0.12.", "The electrons with a U may settle in several states, and this is the lowest that a search found in this cell."]}, "run_times": {"relaxation_and_ground_state": ["The learned potential PET-OMat, first guess at the structure, which DFT may not use (9 atoms): 12 s on 4 vCPUs (Intel Xeon).", "r²SCAN+U single point, 35 runs: from 8 s (9 atoms, 90 k-points, light settings) to 44 s (9 atoms, 90 k-points, spin-polarised) on 4 vCPUs, summing to 14 min.", "r²SCAN+U single point, 12 runs (spin-polarised): from 12 s (18 atoms, 64 k-points, light settings) to 21 s (9 atoms, 360 k-points) on 16 vCPUs (AMD EPYC), summing to 3.1 min.", "r²SCAN+U search for the lowest filling of the orbitals, 5 runs (spin-polarised, light settings): from 10 s (9 atoms, 3×3×3 k-mesh) to 3.2 min (9 atoms, 36 k-points) on 4 vCPUs, summing to 5.7 min.", "r²SCAN+U relaxation, 8 runs (spin-polarised): from 14 s (9 atoms, 90 k-points, 5 steps) to 2.4 min (18 atoms, 256 k-points, 10 steps) on 16 vCPUs (AMD EPYC), summing to 5.5 min.", "r²SCAN+U relaxation (9 atoms, 5×5×5 k-mesh, spin-polarised, 7 steps): 38 s on 4 vCPUs (AMD EPYC).", "r²SCAN+U single point (9 atoms, 5×5×5 k-mesh, spin-polarised): 32 s on 4 vCPUs (AMD EPYC).", "r²SCAN+U single point with band energies, 3 runs (18 atoms, spin-polarised): from 13 s (75 k-points, bands at 14 k-points) to 46 s (180 k-points, bands at 199 k-points) on 16 vCPUs (AMD EPYC), summing to 74 s.", "r²SCAN+U+SOC single point with band energies (18 atoms, 75 k-points, bands at 14 k-points): 2.1 min on 16 vCPUs (AMD EPYC).", "Together these used 4.6 vCPU-hours."]}}